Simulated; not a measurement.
{"formula": "Sn3Bi2Sb6", "space_group": "R-3m", "property": "Mössbauer parameters", "of": {"nucleus": "121Sb"}, "method": {"name": "r²SCAN+rVV10", "program": "dft", "known_error": "In our tests its isomer shifts missed 16 measured ones by 0.5 mm/s on average, and its quadrupole couplings missed 83 measured ones of various elements, three of them Sb's, by 10% in the median."}, "notes": ["The parameters are for atoms at rest. Velocities are for the γ ray of 37.13 keV. The coupling is eQVzz, for the ground level's tabulated quadrupole moment Q of −543 mb (Stone, IAEA, INDC(NDS)-0833, 2021). A site's number counts its element's sites in the structure's order.", "The isomer shift is against InSb, from the density at the nucleus by a straight line that is fitted to the measured shifts of 16 sites. In our tests that line put InSb itself at +0.47 mm/s, and not at zero. How well it ranks similar crystals hasn't been tested.", "Spin–orbit coupling is left out, which can move the gradients at and beside Sn, Bi and Sb. In our tests it moved some heavy elements' by next to nothing, and Bi's in Bi₂Se₃ by over half."], "caution": "Some of these results are doubtful; see the notes after them.", "structure": {"cell": {"a": 4.402, "c": 60.374}, "sites": [["Sn", "3a", 0, 0, 0], ["Sn", "6c", 0, 0, 0.2779], ["Bi", "6c", 0, 0, 0.1807], ["Sb", "6c", 0, 0, 0.0896], ["Sb", "6c", 0, 0, 0.3632], ["Sb", "6c", 0, 0, 0.4479]], "relaxed_in": "r²SCAN+rVV10", "starting_structure": "a calculated one, made by putting other elements into a structure from the Materials Project or the Crystallography Open Database and relaxing it with the learned potential PET-OMat"}, "values": {"sites": {"Sb1": {"isomer_shift_mm_per_s": -2.25, "quadrupole_coupling_mm_per_s": 2.87, "Vzz_1e21_V_per_m2": -6.54, "asymmetry": 0, "Vzz_axis": "along c"}, "Sb2": {"isomer_shift_mm_per_s": -0.58, "quadrupole_coupling_mm_per_s": 0.39, "Vzz_1e21_V_per_m2": -0.88, "asymmetry": 0, "Vzz_axis": "along c"}, "Sb3": {"isomer_shift_mm_per_s": -2.87, "quadrupole_coupling_mm_per_s": 2.83, "Vzz_1e21_V_per_m2": -6.45, "asymmetry": 0, "Vzz_axis": "along c"}}, "mean_isomer_shift_mm_per_s": -1.9}, "ground_state": {"method": "r²SCAN+rVV10", "program": "dft", "energy_above_hull_meV_per_atom": 22, "magnetic_order": "none"}, "notes_on_the_results": {"notes": ["At Sb2, a coarser mesh of k-points changes the quadrupole coupling by 0.03 mm/s.", "By Löwdin's projections, Sb1's valence shell holds 1.74 s and 3.19 p electrons, of which the p orbital along the axis of Vzz holds 1.11 electrons, and the two across it 1.04 each on average; Sb2's valence shell holds 1.62 s and 3.43 p electrons, of which the p orbital along the axis of Vzz holds 1.16 electrons, and the two across it 1.14 each on average; Sb3's valence shell holds 1.80 s and 3.18 p electrons, of which the p orbital along the axis of Vzz holds 1.11 electrons, and the two across it 1.03 each on average. These counts move charge from anions to cations, so they compare only between sites with like neighbours, and to about 0.03 electron. In our tests an imbalance of under 0.2 electron followed the gradient poorly. In a few test crystals an s electron was worth about −19 mm/s of shift, and a p electron +1."]}, "run_times": {"this_property": ["r²SCAN+rVV10 single point with electric field gradients, 2 runs (11 atoms): 12 s (242 k-points) and 15 s (675 k-points) on 16 vCPUs (AMD EPYC).", "r²SCAN+rVV10 single point (11 atoms, 242 k-points): 26 s on 16 vCPUs (AMD EPYC).", "Together these used 14 vCPU-minutes."]}}